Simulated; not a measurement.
{"formula": "BiInO2", "space_group": "P6_3/mmc", "property": "Seebeck coefficient against doping and temperature", "of": {"carriers": "holes"}, "method": {"name": "Boltzmann equation at a constant relaxation time, on HSE06's bands with spin–orbit coupling, as our own script fitted them to its levels and r²SCAN's", "program": "The DFT code and BoltzTraP2 26.3.1", "known_error": "In our tests on five undoped semimetals at 300 K, it had the wrong sign in two, and missed the measured coefficients by 8 to 79 μV/K, while it gave another, Fe₂VAl, a false gap of about 1 eV. In later tests with the DFT code on ScAs and WSi₂, whose bands overlap by over 1 eV, it had the right signs, and missed their small coefficients by up to 7 μV/K. Our only test on a doped crystal whose bands overlap by over 0.1 eV in r²SCAN was Cu₃SbSe₄, which is really a semiconductor, and there it missed measured coefficients by up to 370 μV/K."}, "notes": ["Each mass is that of one parabolic band with as many holes and the same conductivity or Seebeck coefficient. Those are of the holes alone, and count the undoped crystal's own among them. The Seebeck mass is null where no such band was found.", "The values without an axis are for grains of all orientations side by side.", "While one sign of carrier conducts, the coefficient depends on how the relaxation time changes with energy, and not on its length. The second set of values has scattering in proportion to the density of states, which in doped crystals missed measurements by more, nearly always falling short, and sometimes had the wrong sign. Among undoped semimetals it had the measured sign in CoSi, NbP, NbAs, TaAs and ScAs, but on r²SCAN's bands not in Fe₂VAl.", "Doping only moves the Fermi level in the static crystal's bands, which is crude at 10²¹ per cm³. Phonon drag and polarons are left out, and whether the crystal can be so doped or so heated isn't calculated."], "caution": "Some of these results are doubtful; see the notes after them.", "structure": {"cell": {"a": 3.347, "c": 13.818}, "sites": [["Bi", "2c", "1/3", "2/3", 0.25], ["In", "2a", 0, 0, 0], ["O", "4f", "1/3", "2/3", 0.0779]], "relaxed_in": "r²SCAN", "starting_structure": "a calculated one from the Alexandria database"}, "values": {"seebeck_coefficient_microvolt_per_K": null}, "ground_state": {"method": "r²SCAN", "program": "dft", "energy_above_hull_meV_per_atom": 67, "magnetic_order": "none"}, "notes_on_the_results": {"notes": ["The interpolation puts a band edge 41 meV beyond every calculated level, which is more than our check allows. So the figures are only a guide, and aren't counted as this crystal's values.", "The bands are r²SCAN's, corrected by a fit to HSE06's own levels at 54 k-points. Near the edges the fit misses a point that is left out of it by about 9 meV, on average.", "The bands have an overlap of 3.59 eV, against an overlap of 3.23 eV in r²SCAN with spin–orbit coupling. A narrow gap or an overlap can change much with the method, and these results with it. HSE06 was made self-consistent on a thin k-mesh, which can widen a narrow gap by about 0.05 eV.", "Within 0.3 eV of their top, the valence bands have maxima at a point near k = (0.08, 0.07, 0) (one valley). Here k is in the reciprocal axes of the conventional cell. Valleys with a barrier of under 15 meV between them count as one.", "BoltzTraP2 interpolated the bands from 692 k-points that symmetry leaves distinct, and misses further points in and around the overlap by about 4 meV.", "If the real crystal has a gap, even HSE06 may leave it too narrow or closed, since the structure was relaxed without one, which can move the bonds that set it.", "The undoped crystal's own electrons and holes change the coefficient by 10 μV/K or more up to 10²¹ per cm³ at 300 K, up to 10²¹ at 600 K and up to 10²¹ at 900 K, and the second set's often at heavier doping and lower temperature too. Those values, of which some even have their sign reversed, hang on the overlap, and on giving electrons and holes the same relaxation time.", "The undoped values hang on the overlap, and the coefficient above all on the assumption that electrons and holes have the same relaxation time.", "The highest power factor is sought among the dopings of 10¹⁷ to 10²¹ per cm³ that give the coefficient the carriers' own sign, and leave the Fermi level within 0.5 eV of the overlap. At 600 and 900 K it is still rising at one of those limits. At 300, 600 and 900 K its coefficient is under 100 μV/K in size, so the carriers' own conduction of heat would leave a poor thermoelectric.", "The remaining notes are on the crystal's structure and ground state.", "Spin–orbit coupling takes the ground state's density of states at the Fermi level from 0.13 to 0.16 per eV per atom."]}, "run_times": {"this_property": ["r²SCAN+SOC single point with band energies, 10 runs (8 atoms, 432 k-points): from 7 s (bands at 12 k-points) to 20 s (bands at 122 k-points) on 16 vCPUs (AMD EPYC), summing to 2.5 min.", "Gaussian-process model of a hybrid's correction to the bands, 4 runs: 1 to 2 s each on 4 vCPUs (AMD EPYC), summing to 7 s.", "HSE06+SOC single point with band energies, 3 runs (8 atoms, 54 k-points, light settings): from 49 s (bands at 12 k-points) to 72 s (bands at 18 k-points) on 16 vCPUs (AMD EPYC), summing to 3.0 min.", "BoltzTraP2, band interpolation and Boltzmann transport (8 atoms, 15 bands, 692 irreducible k-points): 51 s on 4 vCPUs (AMD EPYC).", "BoltzTraP2, band interpolation and search for valleys (8 atoms, 15 bands, 692 irreducible k-points): 38 s on 4 vCPUs (AMD EPYC).", "Together these used 94 vCPU-minutes."]}}